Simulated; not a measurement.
{"formula": "SnGeO4", "space_group": "Cmmm", "property": "effective masses", "method": {"name": "r²SCAN without spin–orbit coupling or phonons, as the bare bands' conductivity masses, averaged over each edge's carriers at 300 K", "program": "The DFT code and BoltzTraP2 26.3.1", "known_error": "In our tests against HSE06 with spin–orbit coupling, r²SCAN's mean masses were 8% off for the electrons of 12 semiconductors and 13% off for the holes of nine, which were mostly too light."}, "notes": ["A carrier's mass is the harmonic mean over directions.", "The distance to the next band is the least at one k-point, among the states within 0.1 eV of the edge.", "The remaining notes are on the crystal's structure and ground state.", "The gap of an oxide of Zn, Cd, In or tetravalent Sn in r²SCAN is often half the real one."], "values": {"electron_mass_mₑ": 0.23, "electron_masses_by_direction_mₑ": {"along c": 0.2, "along a": 0.24, "along b": 0.26}, "electron_density_of_states_mass_mₑ": 0.23, "effective_density_of_conduction_states_at_300_K_per_cm3": 2.7e+18, "conduction_bottom_at": "Γ", "distance_to_the_next_conduction_band_eV": 4.57, "hole_mass_mₑ": 1.5, "hole_masses_by_direction_mₑ": {"along a": 1.3, "along b": 1.4, "along c": 1.9}, "hole_density_of_states_mass_mₑ": 1.5, "effective_density_of_valence_states_at_300_K_per_cm3": 4.4e+19, "valence_top_at": "Γ", "distance_to_the_next_valence_band_eV": 0.62}, "structure": {"cell": {"a": 6.428, "b": 6.544, "c": 3.043}, "sites": [["Sn", "2a", 0, 0, 0], ["Ge", "2c", 0.5, 0, 0.5], ["O", "4h", 0.2085, 0, 0.5], ["O", "4i", 0, 0.3166, 0]], "relaxed_in": "r²SCAN", "starting_structure": "a calculated one from the Open Quantum Materials Database"}, "ground_state": {"method": "r²SCAN", "program": "dft", "energy_above_hull_meV_per_atom": 51, "magnetic_order": "none"}, "run_times": {"this_property": ["r²SCAN single point with band energies, 6 runs (6 atoms, 128 k-points): from 4 s (bands at 57 k-points) to 9 s (bands at 142 k-points) on 4 vCPUs, summing to 38 s.", "BoltzTraP2, band interpolation and Boltzmann transport (6 atoms, 2 bands, 388 irreducible k-points): 39 s on 4 vCPUs (AMD EPYC).", "Together these used 5.1 vCPU-minutes."]}}